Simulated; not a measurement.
{"series": "Wet etching of TaO(OH)₂–OTaO(OH)₂, with 4 further water molecules", "what_changes": "the etchant", "about": "These values are gathered from the members' own records, and the series may have further members that aren't given here. A pair of members is compared in the methods that have both. The methods disagree on it if two put it in opposite orders, each by more than any stated margin, and it's otherwise too close to tell if one is within that margin. Signs are counted likewise. A percentage is null where the mean size is within the margin. Agreement between methods doesn't show that they're right.", "quantities": [{"quantity": "the free-energy barrier at 25 °C, in kJ/mol, as the largest rise from the separate reactants, their complex or an intermediate", "methods_and_checks": ["Each cluster is a free molecule, whose name gives the bond that breaks after a dash, or as atoms 1 and 2 of its SMILES, and one step's rate isn't a film's etch rate. The functionals' values are def2-TZVPD single points by PySCF 2.15.1, in SMD water unless another continuum is named, on B3LYP-D4's structures, which a learned potential proposed, and with B3LYP-D4's vibrations. Any CCSD(T) is Psi4 1.11's DLPNO, with MP2's correction to the basis limit and ωB97M-V's solvation. The separate reactants are the cluster alone, and the etchant with its waters, each at 1 mol/L but for water, which is pure. Every method's barrier is along the path whose top is the lowest found by ωB97M-V, though it may start from a minimum beside that path, and every method's highest free energy is on that same path, which needn't be the lowest by the other methods. These calculations missed their check against measurements. ωB97M-V's barriers are 13 kJ/mol (17%) off on average for molecules in water, and order 49 of 53 clearly different pairs rightly, but its differences are about as far off as the measured ones are large. Against films' etch rates it's 27 kJ/mol (30%) off for Si, Ge and their compounds, and 44 (54%) too low for metals' oxides. It orders only 24 of 35 clear pairs of films rightly, and wrongly makes nitride faster than silica in dilute HF, and Ge slower than Si in H₂O₂.", "A metal starts with at most four neighbours here, fewer than it has in many solids, and so may react far more easily than its film. Its levels include its uptake of water, which is taken to be fast, so they aren't like for like with a nonmetal's. It can take up only the case's own few waters, which it shares with any second metal, so it may still have too few.", {"for": ["OH⁻", "H₃O⁺ (hydrolysis)"], "about": "Water's own path also runs in such a bath, so a barrier above water's doesn't mean that this etchant slows the step."}], "members": [{"member": "water", "note": "Hydrolysis.", "ωB97M-V": 65.8, "PBE0-D3(BJ)": 61.3, "r²SCAN-D4": 64.3, "LC-ωPBE-D3(BJ)": 65.9, "ωB97M-V in C-PCM": 84.0}, {"member": "OH⁻", "note": "Hydrolysis. Its record lists a doubt.", "ωB97M-V": 56.7, "PBE0-D3(BJ)": 52.7, "r²SCAN-D4": 56.3, "LC-ωPBE-D3(BJ)": 56.3, "ωB97M-V in C-PCM": 69.7}, {"member": "H₃O⁺ (hydrolysis)", "note": "Hydrolysis.", "ωB97M-V": 64.5, "PBE0-D3(BJ)": 58.5, "r²SCAN-D4": 63.6, "LC-ωPBE-D3(BJ)": 64.7, "ωB97M-V in C-PCM": 86.1}, {"member": "HF", "note": "Binding first. Its record lists a doubt.", "ωB97M-V": 66.3, "PBE0-D3(BJ)": 60.4, "r²SCAN-D4": 63.6, "LC-ωPBE-D3(BJ)": 67.4, "ωB97M-V in C-PCM": 88.7}, {"member": "F⁻", "note": "Binding first.", "ωB97M-V": 58.7, "PBE0-D3(BJ)": 53.5, "r²SCAN-D4": 55.4, "LC-ωPBE-D3(BJ)": 58.9, "ωB97M-V in C-PCM": 71.4}, {"member": "HF₂⁻", "note": "Binding first.", "ωB97M-V": 60.0, "PBE0-D3(BJ)": 51.6, "r²SCAN-D4": 53.5, "LC-ωPBE-D3(BJ)": 58.1, "ωB97M-V in C-PCM": 70.6}, {"member": "H₃PO₄", "note": "Binding first. Its record lists a doubt.", "ωB97M-V": 63.1, "PBE0-D3(BJ)": 56.1, "r²SCAN-D4": 61.9, "LC-ωPBE-D3(BJ)": 63.2, "ωB97M-V in C-PCM": 76.4}], "agreement": {"margin": 4.0, "all methods": {"on_each_member's_sign": {"agree": 7, "disagree": 0}, "on_each_pair's_order": {"agree": 9, "disagree": 0, "too_close_to_tell": 12}}, "PBE0-D3(BJ) against ωB97M-V": {"on_each_member's_sign": {"agree": 7, "disagree": 0}, "on_each_pair's_order": {"agree": 9, "disagree": 0, "too_close_to_tell": 12}, "mean_difference": -5.86, "mean_absolute_difference_as_percent_of_the_mean_size": 9.4, "mean_absolute_difference_in_changes_between_members_as_percent_of_their_mean_size": 40.0}, "r²SCAN-D4 against ωB97M-V": {"on_each_member's_sign": {"agree": 7, "disagree": 0}, "on_each_pair's_order": {"agree": 11, "disagree": 0, "too_close_to_tell": 10}, "mean_difference": -2.36, "mean_absolute_difference_as_percent_of_the_mean_size": 3.8, "mean_absolute_difference_in_changes_between_members_as_percent_of_their_mean_size": 51.8}, "LC-ωPBE-D3(BJ) against ωB97M-V": {"on_each_member's_sign": {"agree": 7, "disagree": 0}, "on_each_pair's_order": {"agree": 11, "disagree": 0, "too_close_to_tell": 10}, "mean_difference": -0.0857, "mean_absolute_difference_as_percent_of_the_mean_size": 0.9, "mean_absolute_difference_in_changes_between_members_as_percent_of_their_mean_size": 21.7}, "ωB97M-V in C-PCM against ωB97M-V": {"on_each_member's_sign": {"agree": 7, "disagree": 0}, "on_each_pair's_order": {"agree": 11, "disagree": 0, "too_close_to_tell": 10}, "mean_difference": 16.0, "mean_absolute_difference_as_percent_of_the_mean_size": 25.7, "mean_absolute_difference_in_changes_between_members_as_percent_of_their_mean_size": 122.9}}}, {"quantity": "the path's highest free energy above the separate reactants at 25 °C, in kJ/mol", "methods_and_checks": ["Each cluster is a free molecule, whose name gives the bond that breaks after a dash, or as atoms 1 and 2 of its SMILES, and one step's rate isn't a film's etch rate. The functionals' values are def2-TZVPD single points by PySCF 2.15.1, in SMD water unless another continuum is named, on B3LYP-D4's structures, which a learned potential proposed, and with B3LYP-D4's vibrations. Any CCSD(T) is Psi4 1.11's DLPNO, with MP2's correction to the basis limit and ωB97M-V's solvation. The separate reactants are the cluster alone, and the etchant with its waters, each at 1 mol/L but for water, which is pure. Every method's barrier is along the path whose top is the lowest found by ωB97M-V, though it may start from a minimum beside that path, and every method's highest free energy is on that same path, which needn't be the lowest by the other methods. These calculations missed their check against measurements. ωB97M-V's barriers are 13 kJ/mol (17%) off on average for molecules in water, and order 49 of 53 clearly different pairs rightly, but its differences are about as far off as the measured ones are large. Against films' etch rates it's 27 kJ/mol (30%) off for Si, Ge and their compounds, and 44 (54%) too low for metals' oxides. It orders only 24 of 35 clear pairs of films rightly, and wrongly makes nitride faster than silica in dilute HF, and Ge slower than Si in H₂O₂.", "A metal starts with at most four neighbours here, fewer than it has in many solids, and so may react far more easily than its film. Its levels include its uptake of water, which is taken to be fast, so they aren't like for like with a nonmetal's. It can take up only the case's own few waters, which it shares with any second metal, so it may still have too few.", {"for": ["OH⁻", "H₃O⁺ (hydrolysis)"], "about": "Water's own path also runs in such a bath, so a barrier above water's doesn't mean that this etchant slows the step."}], "members": [{"member": "water", "ωB97M-V": -38.9, "PBE0-D3(BJ)": -17.4, "r²SCAN-D4": -40.8, "LC-ωPBE-D3(BJ)": -39.8, "ωB97M-V in C-PCM": -74.9}, {"member": "OH⁻", "ωB97M-V": -88.1, "PBE0-D3(BJ)": -64.3, "r²SCAN-D4": -81.5, "LC-ωPBE-D3(BJ)": -83.7, "ωB97M-V in C-PCM": -136.1}, {"member": "H₃O⁺ (hydrolysis)", "ωB97M-V": -52.7, "PBE0-D3(BJ)": -29.4, "r²SCAN-D4": -46.1, "LC-ωPBE-D3(BJ)": -53.1, "ωB97M-V in C-PCM": -82.8}, {"member": "HF", "ωB97M-V": -69.9, "PBE0-D3(BJ)": -46.3, "r²SCAN-D4": -69.9, "LC-ωPBE-D3(BJ)": -69.2, "ωB97M-V in C-PCM": -101.0}, {"member": "F⁻", "ωB97M-V": -47.3, "PBE0-D3(BJ)": -31.8, "r²SCAN-D4": -55.1, "LC-ωPBE-D3(BJ)": -43.0, "ωB97M-V in C-PCM": -101.8}, {"member": "HF₂⁻", "ωB97M-V": -54.9, "PBE0-D3(BJ)": -42.6, "r²SCAN-D4": -66.5, "LC-ωPBE-D3(BJ)": -56.4, "ωB97M-V in C-PCM": -102.9}, {"member": "H₃PO₄", "ωB97M-V": -65.1, "PBE0-D3(BJ)": -48.5, "r²SCAN-D4": -61.3, "LC-ωPBE-D3(BJ)": -69.2, "ωB97M-V in C-PCM": -94.7}], "agreement": {"margin": 4.0, "all methods": {"on_each_member's_sign": {"agree": 7, "disagree": 0}, "on_each_pair's_order": {"agree": 12, "disagree": 3, "too_close_to_tell": 6}}, "PBE0-D3(BJ) against ωB97M-V": {"on_each_member's_sign": {"agree": 7, "disagree": 0}, "on_each_pair's_order": {"agree": 17, "disagree": 0, "too_close_to_tell": 4}, "mean_difference": 19.5, "mean_absolute_difference_as_percent_of_the_mean_size": 32.8, "mean_absolute_difference_in_changes_between_members_as_percent_of_their_mean_size": 28.0}, "r²SCAN-D4 against ωB97M-V": {"on_each_member's_sign": {"agree": 7, "disagree": 0}, "on_each_pair's_order": {"agree": 17, "disagree": 2, "too_close_to_tell": 2}, "mean_difference": -0.614, "mean_absolute_difference_as_percent_of_the_mean_size": 9.2, "mean_absolute_difference_in_changes_between_members_as_percent_of_their_mean_size": 43.4}, "LC-ωPBE-D3(BJ) against ωB97M-V": {"on_each_member's_sign": {"agree": 7, "disagree": 0}, "on_each_pair's_order": {"agree": 18, "disagree": 0, "too_close_to_tell": 3}, "mean_difference": 0.357, "mean_absolute_difference_as_percent_of_the_mean_size": 3.9, "mean_absolute_difference_in_changes_between_members_as_percent_of_their_mean_size": 18.9}, "ωB97M-V in C-PCM against ωB97M-V": {"on_each_member's_sign": {"agree": 7, "disagree": 0}, "on_each_pair's_order": {"agree": 14, "disagree": 3, "too_close_to_tell": 4}, "mean_difference": -39.6, "mean_absolute_difference_as_percent_of_the_mean_size": 66.5, "mean_absolute_difference_in_changes_between_members_as_percent_of_their_mean_size": 62.1}}}, {"quantity": "the free energy of the whole reaction with the neutral reagent, between separate molecules with no explicit water at 25 °C, in kJ/mol", "methods_and_checks": ["Each cluster is a free molecule, whose name gives the bond that breaks after a dash, or as atoms 1 and 2 of its SMILES, and one step's rate isn't a film's etch rate. The functionals' values are def2-TZVPD single points by PySCF 2.15.1, in SMD water unless another continuum is named, on B3LYP-D4's structures, which a learned potential proposed, and with B3LYP-D4's vibrations. Any CCSD(T) is Psi4 1.11's DLPNO, with MP2's correction to the basis limit and ωB97M-V's solvation. The separate reactants are the cluster alone, and the etchant with its waters, each at 1 mol/L but for water, which is pure.", "Against eight measured equilibria, ωB97M-V's net reactions are 28 kJ/mol (109%) too favourable for the four in which HF replaces a borate's OH, and 6 (47%) off on average for the rest.", {"for": ["HF"], "about": "Against the NBS tables (Wagman et al., J. Phys. Chem. Ref. Data 11, Suppl. 2, 1982), ωB97M-V in SMD hydrates a lone HF 14 kJ/mol (43%) too weakly, and a water 4 kJ/mol (16%) too strongly, which by itself makes the side with HF too high."}], "members": [{"member": "water", "ωB97M-V": 5.1, "PBE0-D3(BJ)": 6.6, "r²SCAN-D4": 5.2, "LC-ωPBE-D3(BJ)": 6.6, "CCSD(T)": 13.6, "ωB97M-V in C-PCM": 5.5}, {"member": "HF", "ωB97M-V": -27.2, "PBE0-D3(BJ)": -24.6, "r²SCAN-D4": -29.8, "LC-ωPBE-D3(BJ)": -27.6, "CCSD(T)": -17.4, "ωB97M-V in C-PCM": -20.1}, {"member": "H₃PO₄", "ωB97M-V": 1.4, "PBE0-D3(BJ)": 2.4, "r²SCAN-D4": 3.5, "LC-ωPBE-D3(BJ)": 0.1, "CCSD(T)": 5.4, "ωB97M-V in C-PCM": 9.5}], "agreement": {"margin": 4.0, "all methods": {"on_each_member's_sign": {"agree": 2, "disagree": 0, "too_close_to_tell": 1}, "on_each_pair's_order": {"agree": 2, "disagree": 0, "too_close_to_tell": 1}}, "PBE0-D3(BJ) against ωB97M-V": {"on_each_member's_sign": {"agree": 2, "disagree": 0, "too_close_to_tell": 1}, "on_each_pair's_order": {"agree": 2, "disagree": 0, "too_close_to_tell": 1}, "mean_difference": 1.7, "mean_absolute_difference_as_percent_of_the_mean_size": 15.1, "mean_absolute_difference_in_changes_between_members_as_percent_of_their_mean_size": 5.0}, "r²SCAN-D4 against ωB97M-V": {"on_each_member's_sign": {"agree": 2, "disagree": 0, "too_close_to_tell": 1}, "on_each_pair's_order": {"agree": 2, "disagree": 0, "too_close_to_tell": 1}, "mean_difference": -0.133, "mean_absolute_difference_as_percent_of_the_mean_size": 14.2, "mean_absolute_difference_in_changes_between_members_as_percent_of_their_mean_size": 14.6}, "LC-ωPBE-D3(BJ) against ωB97M-V": {"on_each_member's_sign": {"agree": 2, "disagree": 0, "too_close_to_tell": 1}, "on_each_pair's_order": {"agree": 2, "disagree": 0, "too_close_to_tell": 1}, "mean_difference": -0.0667, "mean_absolute_difference_as_percent_of_the_mean_size": 9.5, "mean_absolute_difference_in_changes_between_members_as_percent_of_their_mean_size": 8.7}, "CCSD(T) against ωB97M-V": {"on_each_member's_sign": {"agree": 2, "disagree": 0, "too_close_to_tell": 1}, "on_each_pair's_order": {"agree": 2, "disagree": 0, "too_close_to_tell": 1}, "mean_difference": 7.43, "mean_absolute_difference_as_percent_of_the_mean_size": 66.2, "mean_absolute_difference_in_changes_between_members_as_percent_of_their_mean_size": 18.0}, "ωB97M-V in C-PCM against ωB97M-V": {"on_each_member's_sign": {"agree": 2, "disagree": 0, "too_close_to_tell": 1}, "on_each_pair's_order": {"agree": 2, "disagree": 0, "too_close_to_tell": 1}, "mean_difference": 5.2, "mean_absolute_difference_as_percent_of_the_mean_size": 46.3, "mean_absolute_difference_in_changes_between_members_as_percent_of_their_mean_size": 23.8}}}]}